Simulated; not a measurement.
{"film": "amorphous In–Ga–Zn oxide (In:Ga:Zn = 3:1:1)", "defect": "one added H", "series": "Added H atoms in amorphous In–Ga–Zn oxide (In:Ga:Zn = 3:1:1), from site to site", "method": "Plane-wave PAW DFT in our DFT code, at the one k-point (¼, ¼, ¼) and at the film's own fixed lattice. r²SCAN found the structures, with the middle of a smooth cutoff at 330 eV in the searches and then at 540 eV. HSE06, DD-PBE0 and HISS are single points at those structures, at 510 eV. DD-PBE0 has 1/ε∞ = 0.26 of exact exchange, by the film's calculated ε∞, and HISS is a double range-separated hybrid. An even number of electrons was relaxed without spin, and then tested for a lower magnetic state in r²SCAN, but in the hybrids only at saddles with a narrow gap. \"HSE06, relaxed\" is no single point, but has each structure converged again in HSE06. At each charge DFT relaxed starting structures about the site, and for a full shell that stayed there a learned potential proposed more. The lowest form at the site was taken, which needn't be the lowest in the cell. Where hops were searched, it then settled, step by step, into any lower minimum that it reaches with its electrons kept, either over less than 0.2 eV or, if that minimum is no hop away, by a way no higher than its lowest hop. Values are for the settled form unless they say otherwise. H was searched throughout one sphere, of radius 3.5 Å about an O, so its forms lie at different places. At +1 it's a hydroxyl. At −1 it was searched as H⁻ on metal, and separately as a hydroxyl beside two electrons that metals trap within 4.2 Å of the H, and a level takes the lower of those in each method unless it says otherwise. That second search mostly began by drawing two metals together as the O between them made way. It had no learned potential, hops or settling, so how fast its form arises is unknown, and charge 0 wasn't started from it. A formation energy has the Fermi level at the conduction edge, counts O from ½O₂ and H from ½H₂ at rest, and has Kumagai and Oba's correction for a charge's images. A level (q/q′) is the Fermi level at which those charges tie. Levels are counted from the same method's conduction edge in the perfect cell, with its atoms at rest, so a negative one is in the gap and a positive one in the band. That edge is at Γ, from a 2×2×2 mesh. Electrons that spread over more than a quarter of the atoms are the band's, and give no value. Atoms' shares and charges, lengths and harmonic wavenumbers are r²SCAN's. A free energy adds the ideal gas and three modes for each atom that comes or goes, and no other change in the film's vibrations or edges. To see whether the glass itself had relaxed, each full shell's form was undone, with any missing O put back in the best of up to 25 holes. A form one hop away wasn't, and may include such a gain. It's the end of one of the lowest few hops, and others may end lower. In, Ga and Zn count as bonded to O within 2.65, 2.35 and 2.5 Å, and to H within 2.45, 2.2 and 2.25. A bond to O is broken or made if it passes that by 0.15 Å on both sides. Coordinates are in Å from the O, the vacant site, the H or the middle of two H.", "film's_making": "The film is modelled by 8 cubic, periodic and stoichiometric cells of 168 atoms, with no surface and no hydrogen of their own. A learned potential cooled each from a melt, at 10 K/ps from 1,900 to 700 K, at no pressure. r²SCAN relaxed the cells to zero pressure, though a cube keeps a shear stress of about 1 GPa, and aged them: it put a vacancy (neutral, and +2) or a proton at each O, or a hydride beside each metal atom, relaxed, undid that and relaxed again, and kept any form that was over 0.04 eV lower with no O–O or metal–metal bond. A wider search can still find lower ones. A sputtered or ALD film isn't made so, and its structure may differ.", "known_errors": "At 34 sites r²SCAN's search was repeated with twice the effort and another seed. Of their 60 forms, 49 kept their energy within 0.05 eV. Seven came out lower, by up to 0.4 eV (about 30% of r²SCAN's gap), and four higher, by up to 0.75. Forms in five compositions were relaxed again in cells eight times as large, in r²SCAN at the lower cutoff and with no new search. Some bare vacancies then gave their electrons to the band, and fell by 0.4 to 1.5 eV (30% of r²SCAN's gap or more), so the small cell can hold forms that a film wouldn't. They were all three neutral ones whose filled level lay within 0.3 eV of the conduction edge, three of 13 from there to 0.7, and seven of nine at +1 within 0.6, but none of 13 deeper forms. With electrons kept at the defect, 39 levels moved by 0.05 eV (root mean square; 4% of that gap), and 81 formation energies by 0.06, but 20 others, in which more than five atoms move over 0.5 Å, by 0.18 (15%). At the same structures, 16 r²SCAN levels differed in VASP by 0.04 eV, and 40 formation energies by 0.07 (root mean squares; 3 and 5% of the gap). From each method's conduction edge, 29 levels lay on average 0.57 eV higher in r²SCAN than in the RPA with G₀W₀'s edge, and 0.40 higher in HSE06 (19 and 14% of G₀W₀'s gap). DD-PBE0's and HISS's differed from the RPA's by 2 and 5% of it (root mean squares), though their gaps are 17% wider. Those tests were made before the hydroxyl was searched at −1. With about twice the starts its energy stayed within 0.05 eV at 17 of 24 sites, fell at six, by up to 0.3 eV (about 25% of r²SCAN's gap), and rose at one, by 0.4. A site then also starts from the whole cell's other minima, which lowered about one in eight, by a median of 0.3 eV and up to 1.2. Others may be missed by as much. In cells eight times as large, 20 forms with two electrons trapped beside one H were relaxed again too. Five of the nine whose filled level lay over r²SCAN's conduction edge or within 0.3 eV of it gave them to the band, but none of 11 deeper ones. With their electrons kept, their levels moved by 0.05 eV (root mean square; 3% of r²SCAN's gap). With the hydroxyl, 13 r²SCAN levels differed in VASP by 0.02 eV (2% of the gap), and 11 lay on average 0.57 eV over the RPA's, HSE06's 0.36 over, DD-PBE0's 0.04 under and HISS's 0.06 over (19, 12, 1 and 2% of G₀W₀'s gap). The correction for images puts its whole charge at the H, which by a model of two point charges lowers its level by about 0.02 eV.", "lab_check": "We found no measured thermodynamic level or formation energy of this defect in an amorphous film, so those and their trends with composition are unchecked. r²SCAN and HSE06 make H a shallow donor in crystalline ZnO, In₂O₃ and β-Ga₂O₃, as H or muonium is observed to be, while DD-PBE0 and HISS put its (+1/−1) level 0.3 eV under β-Ga₂O₃'s conduction edge. In dense amorphous InGaZnO₄ each method makes the lowest H⁺ stabler than the lowest H⁻ up to the conduction edge, in all eight cells, and in HSE06 no neutral atom was stable at any of 58 sites, as measured carriers and muons imply. A hydroxyl beside two trapped electrons, which was searched after that check, is stabler than the cell's lowest H⁺ at the edge in one of them in DD-PBE0 and HISS, and in none in r²SCAN or HSE06. With no bar set, H⁻'s filled level there (at the 50 or so sites where it stood out from the valence band) was on average 27% shallower in HSE06 than a measured state that grows with H but may be OH's, and 3 to 6% deeper in HISS and DD-PBE0. Five of hydrogen's harmonic wavenumbers in crystalline ZnO and In₂O₃ were 5.3% from measured ones in r²SCAN (root mean square, with the stretches' anharmonicity taken out), which just misses our bar of 5%. HSE06's gap of amorphous InGaZnO₄ is 21% under measured ones, and DD-PBE0's and HISS's are 8 to 9% over.", "cell": {"atoms": "In42 Ga14 Zn14 O98", "side_Å": 13.04, "film's_density_g/cm³": 6.27}, "site": "cell 6, site 152, an O that was chosen at random, apart from its cell's others", "cell's_gap_eV": {"r²SCAN": 1.22, "HSE06": 2.29, "DD-PBE0": 3.08, "HISS": 3.23, "HSE06, relaxed": 2.36}, "calculated_static_permittivity_in_the_correction": 13.9, "charges": [{"charge": "+1", "starting_structures": "61, of which 13 went to another place or bonding", "hydrogen_is": "a hydroxyl", "hydrogen": [{"nearest_O_Å": 0.984, "next_O_Å": 1.82, "between_those_O_Å": 2.74, "nearest_O's_metals": "Zn at 1.96 Å (4 O), Zn at 2.06 Å (4 O), In at 2.22 Å (6 O)", "Bader_charge_e": 0.61}], "from_the_chosen_site_Å": 1.9, "film's_change": {"furthest_move": "O by 0.93 Å", "move_over_0.5_Å": "4 O and 1 In", "bonds_broken": "2 In–O", "bonds_made": "1 In–O"}, "atoms_within_3.5_Å_xyz": "H 0.00 0.00 0.00; O -0.57 -0.02 -0.80; O 0.35 0.12 1.78; Zn -1.93 1.34 -0.06; Zn -1.16 -1.89 -0.85; O -0.30 2.53 -0.19; In 0.16 1.49 -2.25; In 0.64 2.20 1.76; O -1.31 -2.39 1.01; O 2.16 0.78 -1.85; Ga 1.51 -1.21 2.29; O -2.75 0.47 1.48; In -1.50 -0.85 2.66; O 1.75 -2.62 1.07", "H's_wavenumbers_cm⁻¹": [3360, 1107, 878], "formation_energy_eV": {"r²SCAN": -0.9, "HSE06": -0.81, "DD-PBE0": -0.48, "HISS": -0.49, "HSE06, relaxed": -0.77}, "of_which_the_images'_correction_in_r²SCAN_eV": 0.08, "to_add_for_a_free_energy_eV": {"for its H, against 0.05 bar of H₂": {"100 °C": 0.45}}}, {"charge": "0", "searched_without": "any start from the hydroxyl beside trapped electrons, which with one electron may be a form too, and the lowest", "starting_structures": "2, of which 2 gave electrons to the conduction band", "no_form": "r²SCAN found none here, and the hybrids weren't tried."}, {"charge": "−1", "searched_as": "H⁻ on metal", "starting_structures": "45, of which 8 gave electrons to the conduction band and 6 went to another place or bonding", "hydrogen_is": "H on metal", "hydrogen": [{"nearest_O_Å": 2.439, "its_metals": "Zn at 1.63 Å (3 O), In at 1.87 Å (5 O), In at 2.29 Å (5 O)", "Bader_charge_e": -0.46}], "from_the_chosen_site_Å": 3.32, "film's_change": {"furthest_move": "O by 0.48 Å"}, "atoms_within_3.5_Å_xyz": "H 0.00 0.00 0.00; Zn 1.58 -0.40 -0.12; In -0.82 1.61 0.49; In -1.04 -1.04 -1.75; O -1.73 0.94 -1.44; O -1.22 0.38 2.21; O 1.21 -1.50 -1.71; O 1.71 -0.71 1.85; O -1.68 -2.19 -0.14; O 2.60 1.21 -0.32; Zn 0.60 0.59 2.90; O 0.29 3.25 -0.35; O 0.54 2.41 2.24; O 0.99 1.38 -2.92; Zn 0.82 -2.29 2.51", "H's_wavenumbers_cm⁻¹": [1777, 946, 641], "highest_filled_Kohn–Sham_level_with_over_8%_on_H,_where_near_or_over_the_valence_edge_eV": {"r²SCAN": -0.78, "HSE06": -1.7, "DD-PBE0": -2.47, "HISS": -2.51, "HSE06, relaxed": -1.74}, "formation_energy_eV": {"r²SCAN": 1.2, "HSE06": 1.1, "DD-PBE0": 0.74, "HISS": 0.7, "HSE06, relaxed": 1.06}, "of_which_the_images'_correction_in_r²SCAN_eV": 0.1, "to_add_for_a_free_energy_eV": {"for its H, against 0.05 bar of H₂": {"100 °C": 0.32, "250 °C": 0.45}}}, {"charge": "−1", "searched_as": "a hydroxyl beside two trapped electrons", "starting_structures": "101, of which 59 gave electrons to the conduction band, 14 went to another place or bonding and 2 trapped their charge elsewhere in the film. The structure given was relaxed from a minimum of another search in this cell", "hydrogen_is": "a hydroxyl", "hydrogen": [{"nearest_O_Å": 0.969, "next_O_Å": 2.59, "between_those_O_Å": 3.5, "nearest_O's_metals": "Ga at 1.92 Å (4 O), In at 2.30 Å (6 O)", "Bader_charge_e": 0.59}], "trapped_electrons": {"of_the_highest_filled_level": "In with 3 O has 19% (and gains 0.59 e), In with 4 O has 14% (and gains 0.45 e)", "closest_of_those_metals": "In–In at 2.76 Å, against 3.19 in the perfect film"}, "from_the_chosen_site_Å": 3.25, "film's_change": {"furthest_move": "O by 1.47 Å", "move_over_0.5_Å": "2 O, 1 In and 1 Ga", "bonds_broken": "1 In–O and 1 Ga–O", "bonds_made": "1 In–O"}, "atoms_within_3.5_Å_xyz": "H 0.00 0.00 0.00; O -0.17 0.95 0.01; Ga 1.25 1.94 0.85; O 1.11 -2.22 -0.77; In -1.95 1.58 -1.31; O 2.49 0.68 1.33; In 1.34 1.49 -2.20; In 0.93 -1.18 -2.73; O -1.19 -0.88 -2.75; O -0.22 -2.36 2.18; O -3.22 0.25 -0.35; O 1.65 2.97 -0.64", "H's_wavenumbers_cm⁻¹": [3689, 954, 502], "trapped_electrons'_Kohn–Sham_level_eV": {"r²SCAN": -0.05, "HSE06": -0.54, "DD-PBE0": -1.25, "HISS": -1.0, "HSE06, relaxed": -0.74}, "formation_energy_eV": {"r²SCAN": 0.59, "HSE06": 0.39, "DD-PBE0": 0.06, "HISS": 0.13, "HSE06, relaxed": 0.33}, "of_which_the_images'_correction_in_r²SCAN_eV": 0.06, "to_add_for_a_free_energy_eV": {"for its H, against 0.05 bar of H₂": {"100 °C": 0.43}}, "relaxed_at_+1,_in_r²SCAN_at_the_lower_cutoff": {"over_the_form_given_at_+1_eV": 0.19, "film's_furthest_atom_from_its_first_place_Å": 0.5}}], "level_(+1/−1)_from_the_conduction_edge_eV": {"r²SCAN": 0.75, "HSE06": 0.6, "DD-PBE0": 0.27, "HISS": 0.31, "HSE06, relaxed": 0.55}, "that_level_with_each_form_at_−1_eV": {"searched as H⁻ on metal": {"r²SCAN": 1.05, "HSE06": 0.95, "DD-PBE0": 0.61, "HISS": 0.6, "HSE06, relaxed": 0.91}, "searched as a hydroxyl beside two trapped electrons": {"r²SCAN": 0.75, "HSE06": 0.6, "DD-PBE0": 0.27, "HISS": 0.31, "HSE06, relaxed": 0.55}}, "stable_charge_at_the_conduction_edge,_before_any_hop": {"r²SCAN": "+1", "HSE06": "+1", "DD-PBE0": "+1", "HISS": "+1", "HSE06, relaxed": "+1"}, "those_methods_agree_on_it": true, "repeats": [{"method": "Exact exchange with RPA correlation in our DFT code, on r²SCAN's orbitals, with a screening cutoff of 200 eV and at the same k-point and structures. The program warns of so coarse a mesh, but in one InGaZnO₄ cell a 2×2×2 one moved a level and two barriers by under 0.01 eV (about 1% of a barrier). The gap and the edge are G₀W₀'s, on r²SCAN, with a 2×2×2 mesh and a screening cutoff of 100 eV, and the images' correction is r²SCAN's.", "cell's_gap_eV": 2.58, "level_(+1/−1)_with_the_first_form_at_−1,_from_the_conduction_edge_eV": 0.55}], "notes": ["In the second form at −1, in r²SCAN, the highest filled level lies over the conduction edge or within 0.3 eV of it, so in a larger cell the band may take its electrons."], "note_on_the_runs": "A run of rough relaxations has up to four, with the time of all and the steps of the longest.", "run_times": ["rough r²SCAN relaxations of a search, in our DFT code, 34 runs (168 to 169 atoms): 49 to 571 s each on 8 vCPUs (AMD EPYC).", "relaxations with a learned potential, and not DFT, 2 runs (169 atoms): 5 to 7 s each on one shared H100.", "r²SCAN relaxation and single point, in our DFT code, 6 runs (168 to 169 atoms): 227 to 389 s each on 8 vCPUs (AMD EPYC, AMD EPYC 9755).", "single points in HSE06, DD-PBE0, HISS, with the search for lower states, in our DFT code, 3 runs (168 to 169 atoms): 42 to 44 s each on one H200.", "HSE06 relaxation and single point, in our DFT code, 3 runs (168 to 169 atoms): 29 to 36 s each on one H200.", "r²SCAN force constants by finite differences, in our DFT code, 3 runs (169 atoms): 335 to 965 s each on 8 vCPUs (AMD EPYC, AMD EPYC 9755).", "the molecule H₂ in each method, in our DFT code (2 atoms): 46 s on one H200.", "rough r²SCAN relaxations of a search, in our DFT code, 28 runs (168 to 169 atoms): 168 to 2,288 s each on 4 vCPUs (AMD EPYC, AMD EPYC 9755, Intel Xeon).", "single points in HSE06, DD-PBE0, HISS, with the search for lower states, in our DFT code (169 atoms): 64 s on one H100.", "HSE06 relaxation and single point, in our DFT code (169 atoms): 27 s on one H100.", "single point with r²SCAN, then GW, in our DFT code (168 atoms): 46 s on one H200.", "single point with r²SCAN, then the RPA, in our DFT code, 2 runs (169 atoms): 103 to 104 s each on one H200.", "single points in r²SCAN, HSE06, DD-PBE0, HISS, with the search for lower states, in our DFT code (168 atoms): 120 s on one H200.", "single points in HSE06, with the search for lower states, in our DFT code (168 atoms): 41 s on one H200."]}